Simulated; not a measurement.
{"formula": "Cu(NO3)2", "space_group": "P-1", "property": "magnetic ground state among collinear orders", "method": {"name": "r²SCAN+rVV10", "program": "dft", "known_error": "On insulators without a U in our tests, it told rightly whether a magnet has a net moment or is an antiferromagnet in 124 of 135, missed measured ordered moments by 0.4 μB on average, and gave an order to 9 of 22 that really have none. Its competing phases and elements may have used any of our builds. Put on one zero, their energies agreed within 0.13 meV per atom in nine of ten, but about one magnetic run in fifty ended in another state."}, "notes": ["The moments are spins alone, and a site's is that within a sphere whose radius is about 0.4 of its atom's shortest bond.", "A label such as O1 counts that element's sites, in the structure's order.", "Without a U, the gap in r²SCAN+rVV10 of a compound with moments on an open d shell can be several times too narrow."], "caution": "Some of these results are doubtful; see the notes after them.", "structure": {"cell": {"a": 4.523, "b": 4.753, "c": 4.955, "alpha": 93.61, "beta": 90.5, "gamma": 117.87}, "sites": [["Cu", "1a", 0, 0, 0], ["N", "2i", 0.3404, 0.6728, 0.7631], ["O", "2i", 0.0661, 0.6841, 0.7661], ["O", "2i", 0.3398, 0.4144, 0.7466], ["O", "2i", 0.3901, 0.066, 0.2283]], "relaxed_in": "r²SCAN+rVV10", "starting_structure": "a calculated one from the Alexandria database"}, "values": {"magnetic_order": "ferromagnetic", "kind_of_order_is_decided_in_this_method": false, "net_moment_μB_per_formula_unit": 1.0, "magnetisation_T": 0.12, "site_moments_μB": {"Cu": 0.67, "O1": 0.06, "O3": 0.05}, "list_of_orders": [{"order": "spins opposed in none of the Cu–Cu pairs at 4.52 Å, none at 4.75 Å, all at 4.96 Å and all at 6.65 Å", "energy_meV_per_magnetic_atom": -0.1}, {"order": "spins opposed in none of the Cu–Cu pairs at 4.52 Å, all at 4.75 Å, all at 4.96 Å and none at 6.65 Å", "energy_meV_per_magnetic_atom": -0.1}, {"order": "spins opposed in none of the Cu–Cu pairs at 4.52 Å, half at 4.75 Å, all at 4.96 Å and half at 6.65 Å", "energy_meV_per_magnetic_atom": -0.1}, {"order": "spins opposed in none of the Cu–Cu pairs at 4.52 Å, half at 4.75 Å, half at 4.96 Å and none at 6.65 Å", "energy_meV_per_magnetic_atom": 0.0}, {"order": "parallel spins", "energy_meV_per_magnetic_atom": 0}, {"order": "spins opposed in all of the Cu–Cu pairs at 4.52 Å, all at 4.75 Å, none at 4.96 Å and half at 6.65 Å", "energy_meV_per_magnetic_atom": 6.8}]}, "ground_state": {"method": "r²SCAN+rVV10", "program": "dft", "energy_above_hull_meV_per_atom": 7}, "notes_on_the_results": {"notes": ["By their coarse meshes of k-points, the list's energies can be several meV off.", "The crystal lies 7 meV per atom above another structure of this formula, one from the Materials Project in space group Pmn2_1.", "The magnetic order is undecided, since the lowest states are too close to rank with confidence. One of them has opposed spins and no net moment, and the values are for another.", "No state is clearly lower than this one, of those found from 17 collinear starts. The list's distances and energies, per Cu, are from rougher runs with fewer k-points, on the structure relaxed from parallel spins. With the full k-points, and relaxed only where that promised a gain, the best other state lies 0.1 meV per Cu lower. That is so slight that parallel spins are shown by convention. In the rougher runs, an opposed order at 0.0 meV per Cu has a gap in r²SCAN+rVV10 that is 0.15 eV wider than parallel spins'. The list leaves out further states, from 0.0 up."]}}